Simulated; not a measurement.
{"formula": "CuInSn2", "space_group": "R3m", "property": "Mössbauer parameters", "of": {"nucleus": "119Sn"}, "method": {"name": "r²SCAN", "program": "dft", "known_error": "In our tests its isomer shifts missed 27 measured ones by 0.12 mm/s on average, and its splittings were typically a quarter off, and too large for tin(II)."}, "notes": ["The parameters are for atoms at rest. Velocities are for the γ ray of 23.87 keV. The splitting has the sign of eQVzz, for the excited level's tabulated quadrupole moment Q of −132 mb (Stone, IAEA, INDC(NDS)-0833, 2021). A site's number counts its element's sites in the structure's order.", "The isomer shift is against CaSnO₃ or SnO₂, from the density at the nucleus by a straight line that is fitted to the measured shifts of 27 sites. How well it ranks similar crystals hasn't been tested.", "Spin–orbit coupling is left out, which can move the gradients at and beside In and Sn. In our tests it moved some heavy elements' by next to nothing, and Bi's in Bi₂Se₃ by over half.", "The remaining notes are on the crystal's structure and ground state.", "r²SCAN puts grey tin, the reference for Sn, about 0.1 eV per atom too far below white tin, the metal (against the real difference in Mehl et al., arXiv:2010.07168). So a metal's formation energy can be about 0.1 eV too high for each Sn atom, as our fit to measured intermetallics also finds, with a wide scatter. That changes its energy above the hull only where elemental Sn is a competing phase."], "structure": {"cell": {"a": 4.219, "c": 18.932}, "sites": [["Cu", "3a", 0, 0, 0], ["In", "3a", 0, 0, 0.1581], ["Sn", "3a", 0, 0, 0.3856], ["Sn", "3a", 0, 0, 0.6029]], "relaxed_in": "r²SCAN", "starting_structure": "a calculated one from the Alexandria database"}, "values": {"sites": {"Sn1": {"isomer_shift_mm_per_s": 2.27, "quadrupole_splitting_mm_per_s": -0.4, "Vzz_1e21_V_per_m2": 4.8, "asymmetry": 0, "Vzz_axis": "along c"}, "Sn2": {"isomer_shift_mm_per_s": 2.43, "quadrupole_splitting_mm_per_s": -0.4, "Vzz_1e21_V_per_m2": 4.8, "asymmetry": 0, "Vzz_axis": "along c"}}, "mean_isomer_shift_mm_per_s": 2.35}, "ground_state": {"method": "r²SCAN", "program": "dft", "energy_above_hull_meV_per_atom": 131, "magnetic_order": "none"}, "notes_on_the_results": {"notes": ["By Löwdin's projections, Sn1's valence shell holds 1.51 s and 2.69 p electrons, of which the p orbital along the axis of Vzz holds 0.85 electrons, and the two across it 0.92 each on average; Sn2's valence shell holds 1.57 s and 2.61 p electrons, of which the p orbital along the axis of Vzz holds 0.81 electrons, and the two across it 0.90 each on average. These counts move charge from anions to cations, so they compare only between sites with like neighbours, and to about 0.03 electron. In our tests an imbalance of under 0.2 electron followed the gradient poorly. In a few test crystals an s electron was worth about +3.6 mm/s of shift, and a p electron −0.4."]}, "run_times": {"this_property": ["r²SCAN single point with electric field gradients, 2 runs (4 atoms): 16 s (5,324 k-points) and 27 s (10,976 k-points) on 16 vCPUs (AMD EPYC).", "r²SCAN single point (4 atoms, 2,560 k-points): 43 s on 4 vCPUs (Intel Xeon).", "Together these used 14 vCPU-minutes."]}}